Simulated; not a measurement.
{"formula": "Ba4Sn3O10", "space_group": "I4/mmm", "property": "shifts of the vibrations at Γ with pressure", "method": {"name": "harmonic modes at Γ, from force constants by perturbation theory in r²SCAN, in cells with 2% less and more volume, with the shape and atoms relaxed", "program": "The DFT code, with our own scripts for the modes and their slopes", "known_error": "In our tests on 14 insulators without moments, half of 62 measured slopes, all under 10 cm⁻¹ per GPa, were met within 0.4, and nine in ten within 1.1."}, "notes": ["A Grüneisen parameter is −d ln ν/d ln V, and a slope is that times the frequency over the bulk modulus, both at zero pressure and 0 K.", "In our tests, two codes' Grüneisen parameters differed by up to 0.15 for lines above 170 cm⁻¹, and mostly by up to 0.4 for those from 90 to 150, and none under 90 was compared. For a line near 90 cm⁻¹ that pressure softens fast, they were −5.9 and −4.4.", "Polar modes are taken at their transverse frequencies.", "The values leave out spin–orbit coupling.", "The remaining notes are on the crystal's structure and ground state.", "The gap of an oxide of Zn, Cd, In or tetravalent Sn in r²SCAN is often half the real one."], "structure": {"cell": {"a": 4.143, "c": 29.83}, "sites": [["Ba", "4e", 0, 0, 0.2969], ["Ba", "4e", 0, 0, 0.4313], ["Sn", "2a", 0, 0, 0], ["Sn", "4e", 0, 0, 0.1387], ["O", "4c", 0, 0.5, 0], ["O", "4e", 0, 0, 0.0692], ["O", "4e", 0, 0, 0.2078], ["O", "8g", 0, 0.5, 0.1379]], "relaxed_in": "r²SCAN", "starting_structure": "a calculated one from the Alexandria database"}, "values": {"highest_mode_slope_cm-1_per_GPa": 7.5, "highest_mode_gruneisen_parameter": 1.46, "least_gruneisen_parameter_of_modes_from_50_cm-1": 0.3, "modes": [{"frequency_cm-1": 59, "symmetry": "Eg", "allowed_in": "Raman", "gruneisen_parameter": 0.3, "slope_cm-1_per_GPa": 0.1, "kinetic_energy_and_motion": "Ba 59%, Sn 30%"}, {"frequency_cm-1": 73, "symmetry": "Eu", "allowed_in": "infrared", "gruneisen_parameter": 1.8, "slope_cm-1_per_GPa": 1.0, "kinetic_energy_and_motion": "Ba 81%"}, {"frequency_cm-1": 93, "symmetry": "Eg", "allowed_in": "Raman", "gruneisen_parameter": 2.4, "slope_cm-1_per_GPa": 1.7, "kinetic_energy_and_motion": "Ba 100%"}, {"frequency_cm-1": 108, "symmetry": "A1g", "allowed_in": "Raman", "gruneisen_parameter": 3.1, "slope_cm-1_per_GPa": 2.5, "kinetic_energy_and_motion": "Ba 73%, Sn 17%"}, {"frequency_cm-1": 120, "symmetry": "A2u", "allowed_in": "infrared", "gruneisen_parameter": 1.7, "slope_cm-1_per_GPa": 1.5, "kinetic_energy_and_motion": "Ba 87%"}, {"frequency_cm-1": 128, "symmetry": "Eu", "allowed_in": "infrared", "gruneisen_parameter": 2.3, "slope_cm-1_per_GPa": 2.2, "kinetic_energy_and_motion": "Ba 41%, Sn 39%, O 20%"}, {"frequency_cm-1": 129, "symmetry": "Eg", "allowed_in": "Raman", "gruneisen_parameter": 2.5, "slope_cm-1_per_GPa": 2.4, "kinetic_energy_and_motion": "Ba 41%, Sn 39%, O 20%"}, {"frequency_cm-1": 131, "symmetry": "Eu", "allowed_in": "infrared", "gruneisen_parameter": 1.6, "slope_cm-1_per_GPa": 1.6, "kinetic_energy_and_motion": "Sn 58%, Ba 26%, O 17%"}, {"frequency_cm-1": 140, "symmetry": "A2u", "allowed_in": "infrared", "gruneisen_parameter": 2.6, "slope_cm-1_per_GPa": 2.8, "kinetic_energy_and_motion": "Ba 49%, Sn 35%, O 16%"}, {"frequency_cm-1": 149, "symmetry": "A1g", "allowed_in": "Raman", "gruneisen_parameter": 2.0, "slope_cm-1_per_GPa": 2.3, "kinetic_energy_and_motion": "Ba 99%"}, {"frequency_cm-1": 172, "symmetry": "A1g", "allowed_in": "Raman", "gruneisen_parameter": 1.35, "slope_cm-1_per_GPa": 1.7, "kinetic_energy_and_motion": "Sn 66%, Ba 25%"}, {"frequency_cm-1": 209, "symmetry": "A2u", "allowed_in": "infrared", "gruneisen_parameter": 1.84, "slope_cm-1_per_GPa": 2.9, "kinetic_energy_and_motion": "Sn 74%, O 16%"}, {"frequency_cm-1": 221, "symmetry": "Eu", "allowed_in": "infrared", "gruneisen_parameter": 0.99, "slope_cm-1_per_GPa": 1.6, "kinetic_energy_and_motion": "O 93%"}, {"frequency_cm-1": 232, "symmetry": "Eg", "allowed_in": "Raman", "gruneisen_parameter": 0.94, "slope_cm-1_per_GPa": 1.6, "kinetic_energy_and_motion": "O 91%"}, {"frequency_cm-1": 239, "symmetry": "Eu", "allowed_in": "infrared", "gruneisen_parameter": 1.04, "slope_cm-1_per_GPa": 1.9, "kinetic_energy_and_motion": "O 100%"}, {"frequency_cm-1": 243, "symmetry": "B2u", "allowed_in": "neither Raman nor infrared", "gruneisen_parameter": 0.83, "slope_cm-1_per_GPa": 1.5, "kinetic_energy_and_motion": "O 100%"}, {"frequency_cm-1": 249, "symmetry": "Eg", "allowed_in": "Raman", "gruneisen_parameter": 1.05, "slope_cm-1_per_GPa": 2.0, "kinetic_energy_and_motion": "O 100%"}, {"frequency_cm-1": 250, "symmetry": "Eu", "allowed_in": "infrared", "gruneisen_parameter": 1.1, "slope_cm-1_per_GPa": 2.1, "kinetic_energy_and_motion": "O 77%, Sn 23%"}, {"frequency_cm-1": 258, "symmetry": "Eg", "allowed_in": "Raman", "gruneisen_parameter": 1.15, "slope_cm-1_per_GPa": 2.2, "kinetic_energy_and_motion": "O 83%, Sn 17%"}, {"frequency_cm-1": 258, "symmetry": "B1g", "allowed_in": "Raman", "gruneisen_parameter": 0.85, "slope_cm-1_per_GPa": 1.6, "kinetic_energy_and_motion": "O 100%"}, {"frequency_cm-1": 261, "symmetry": "Eu", "allowed_in": "infrared", "gruneisen_parameter": 1.17, "slope_cm-1_per_GPa": 2.3, "kinetic_energy_and_motion": "O 84%, Sn 15%"}, {"frequency_cm-1": 267, "symmetry": "B2u", "allowed_in": "neither Raman nor infrared", "gruneisen_parameter": 0.89, "slope_cm-1_per_GPa": 1.8, "kinetic_energy_and_motion": "O 100%"}, {"frequency_cm-1": 293, "symmetry": "A2u", "allowed_in": "infrared", "gruneisen_parameter": 0.5, "slope_cm-1_per_GPa": 1.1, "kinetic_energy_and_motion": "O 72%, Sn 27%"}, {"frequency_cm-1": 406, "symmetry": "A1g", "allowed_in": "Raman", "gruneisen_parameter": 0.95, "slope_cm-1_per_GPa": 2.9, "kinetic_energy_and_motion": "O 92%"}, {"frequency_cm-1": 414, "symmetry": "A2u", "allowed_in": "infrared", "gruneisen_parameter": 0.79, "slope_cm-1_per_GPa": 2.5, "kinetic_energy_and_motion": "O 85%"}, {"frequency_cm-1": 540, "symmetry": "A2u", "allowed_in": "infrared", "gruneisen_parameter": 1.73, "slope_cm-1_per_GPa": 7.0, "kinetic_energy_and_motion": "O 94%; stretches Sn–O"}, {"frequency_cm-1": 548, "symmetry": "A1g", "allowed_in": "Raman", "gruneisen_parameter": 1.21, "slope_cm-1_per_GPa": 5.0, "kinetic_energy_and_motion": "O 92%; stretches Sn–O"}, {"frequency_cm-1": 606, "symmetry": "Eu", "allowed_in": "infrared", "gruneisen_parameter": 2.32, "slope_cm-1_per_GPa": 10.5, "kinetic_energy_and_motion": "O 95%; stretches Sn–O"}, {"frequency_cm-1": 612, "symmetry": "Eg", "allowed_in": "Raman", "gruneisen_parameter": 2.2, "slope_cm-1_per_GPa": 10.1, "kinetic_energy_and_motion": "O 95%; stretches Sn–O"}, {"frequency_cm-1": 612, "symmetry": "Eu", "allowed_in": "infrared", "gruneisen_parameter": 2.21, "slope_cm-1_per_GPa": 10.1, "kinetic_energy_and_motion": "O 95%; stretches Sn–O"}, {"frequency_cm-1": 661, "symmetry": "A2u", "allowed_in": "infrared", "gruneisen_parameter": 1.56, "slope_cm-1_per_GPa": 7.7, "kinetic_energy_and_motion": "O 95%; stretches Sn–O"}, {"frequency_cm-1": 686, "symmetry": "A1g", "allowed_in": "Raman", "gruneisen_parameter": 1.46, "slope_cm-1_per_GPa": 7.5, "kinetic_energy_and_motion": "O 96%; stretches Sn–O"}], "bulk_modulus_GPa": 133, "percent_change_of_axes_for_1_percent_of_volume": {"a": 0.33, "c": 0.35}}, "ground_state": {"method": "r²SCAN", "program": "dft", "energy_above_hull_meV_per_atom": 0, "magnetic_order": "none"}, "notes_on_the_results": {"notes": ["A separate calculation of its harmonic spectrum, by frozen waves, found no imaginary mode at its own wavevectors."]}, "run_times": {"this_property": ["r²SCAN relaxation in a fixed cell, 5 runs (17 atoms, 243 k-points): from 10 s (2 steps) to 17 s (5 steps) on 16 vCPUs (AMD EPYC), summing to 72 s.", "r²SCAN DFPT Γ-point phonons with their ground state, 3 runs (17 atoms, 81 k-points): 36 to 38 s each on 16 vCPUs (AMD EPYC), summing to 1.9 min.", "Together these used 49 vCPU-minutes."]}}